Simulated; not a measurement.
{"formula": "RaSn(BO3)2", "space_group": "R-3", "property": "Mössbauer parameters", "of": {"nucleus": "119Sn"}, "method": {"name": "r²SCAN", "program": "dft", "known_error": "In our tests its isomer shifts missed 27 measured ones by 0.12 mm/s on average, and its splittings were typically a quarter off, and too large for tin(II)."}, "notes": ["The parameters are for atoms at rest. Velocities are for the γ ray of 23.87 keV. The splitting has the sign of eQVzz, for the excited level's tabulated quadrupole moment Q of −132 mb (Stone, IAEA, INDC(NDS)-0833, 2021).", "The isomer shift is against CaSnO₃ or SnO₂, from the density at the nucleus by a straight line that is fitted to the measured shifts of 27 sites. How well it ranks similar crystals hasn't been tested.", "Spin–orbit coupling is left out, which can move the gradients at and beside Sn. In our tests it moved some heavy elements' by next to nothing, and Bi's in Bi₂Se₃ by over half.", "The remaining notes are on the crystal's structure and ground state.", "Nearly all the compounds of Ra from which the hull is built are copies of like elements' compounds, so a missing competing phase is likelier than usual.", "The gap in r²SCAN is typically 20 to 30% too narrow, by our tests."], "structure": {"cell": {"a": 5.085, "c": 17.922}, "sites": [["Ra", "3a", 0, 0, 0], ["Sn", "3b", 0, 0, 0.5], ["B", "6c", 0, 0, 0.2302], ["O", "18f", 0.0325, 0.4446, 0.9011]], "relaxed_in": "r²SCAN", "starting_structure": "a guess, made by putting other elements into another crystal's structure, with its cell estimated from like compounds, by learned potentials and a fit to DFT's volumes"}, "values": {"sites": {"Sn": {"isomer_shift_mm_per_s": -0.13, "quadrupole_splitting_mm_per_s": -0.13, "Vzz_1e21_V_per_m2": 1.51, "asymmetry": 0, "Vzz_axis": "along c"}}}, "ground_state": {"method": "r²SCAN", "program": "dft", "energy_above_hull_meV_per_atom": 0, "magnetic_order": "none"}, "notes_on_the_results": {"notes": ["By Löwdin's projections, Sn's valence shell holds 0.75 s and 1.39 p electrons, of which the p orbital along the axis of Vzz holds 0.47 electrons, and the two across it 0.46 each on average. These counts move charge from anions to cations, so they compare only between sites with like neighbours, and to about 0.03 electron. In our tests an imbalance of under 0.2 electron followed the gradient poorly. In a few test crystals an s electron was worth about +3.6 mm/s of shift, and a p electron −0.4."]}, "run_times": {"this_property": ["r²SCAN single point with electric field gradients (10 atoms, 320 k-points): 11 s on 4 vCPUs (Intel Xeon).", "r²SCAN single point (10 atoms, 320 k-points): 17 s on 4 vCPUs (Intel Xeon).", "Together these used 1.9 vCPU-minutes."]}}